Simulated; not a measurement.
{"step": "CH2NH* → CH2* + NH*", "face": "ZrSi₂(021)", "about": "Part of a network of reactions for the thermal atomic layer deposition of ZrSi2 on itself. The slab was cut from the crystal at rev-vdW-DF2's lattice (a = 3.698, b = 14.789, c = 3.674 Å), and is 8.9 Å thick, with its lowest 56% of atoms held and Si outermost. In rev-vdW-DF2 it had the lowest surface energy, by only 2.8%, of 36 endings of 9 low-index faces that aren't polar, each in its smallest cell, at chemical potentials midway between those of the film's equilibria with its two neighbouring solids. In rev-vdW-DF2's tests of this slab with Cl, CO and an adatom, a finer k-mesh than the energies' moved an energy of adsorption by up to 0.02 eV (1.3%), a wider cell (where the site was the same) by 0.03 eV (2.3%), and more held layers by 0.10 eV (7.1%), where the percentages are of those energies' mean size. By rev-vdW-DF2's static energies this ending would take up more Si even at the film's Si-poor limit, so a lone fragment here binds to a face that would probably be partly covered.", "method": "Plane-wave PAW DFT in our DFT code. rev-vdW-DF2 made the structures and vibrations, from starts that learned potentials proposed, and r²SCAN+rVV10, optB88-vdW and RPBE are single points on those structures. optB88-vdW is close kin to rev-vdW-DF2, so their agreement shows little, and RPBE has no dispersion, so it binds large fragments too weakly. A star marks what is adsorbed. Each fragment is alone in its cell on a clean face, where a film that grows is crowded and rough. Energies are electronic, with no zero-point energy unless they say so. The slab is Zr18Si36, with its lowest 30 atoms held, in a cell of 0.92 nm² by 25 Å, with a dipole correction. Its k-mesh is 2×2 shifted for structures and 3×3 for energies, which are extrapolated from a Gaussian smearing of 0.2 eV. Each energy had a search for lower electronic states. rev-vdW-DF2's also tested for a magnet, and the other methods have spin only where it found one. Wavenumbers are with the slab held still, so by the reduced mass the stretch of a bond to one of its atoms is too low, by up to about half where that atom is much the lighter. Reactants and products are each at their lowest found, and apart, from runs that aren't among those timed here. Free molecules and solids were relaxed in rev-vdW-DF2 too, in cells and meshes of their own, and each method has one cutoff for them and the slab. Atoms count as bonded within 1.22 times the sum of their covalent radii plus 0.1 Å, and hollows of different stacking aren't told apart.", "search": "The learned potential PET-MAD began 18 scans and 40 guesses with the bonds half made, and refined the lowest, which it also tried at 24 other places. Another learned potential climbed from 32 copies of the lowest tops. DFT tried 3 of the lowest paths, and a lower one may exist. Moves between sites and conformers are taken to be faster than the step. One calculator jumped between all these structures, which is the likely cause of any warning on its trajectory's energy.", "known_errors": ["Against 15 barriers of small molecules on Ru, Rh, Ir and NiAl, derived from measurements (three are those of functionals that match molecular beams, one of them RPBE), the mean absolute error was 0.41 eV (46% of the mean size) in rev-vdW-DF2, 0.50 (55%) in r²SCAN+rVV10, 0.35 (39%) in optB88-vdW and 0.16 (18%) in RPBE. On average rev-vdW-DF2 put the 7 from the gas 0.56 eV (77%) too low, the 5 splittings on the surface 0.29 eV (31%) too low and the 3 recombinations 0.28 eV (22%) too high. In rev-vdW-DF2, 29 differences between them of over 0.2 eV (0.87 on average) were 58% off, and 86% had the right sign. So rev-vdW-DF2 missed our pass mark (0.2 eV and 25%, with differences under 50% off and 85% right in sign). RPBE met it. Trends between faces are barely tested. No measured case had a halogen, a precursor or a large ligand, or was on Mo or a silicide.", "A random 162 steps were searched again on PET-MAD alone, about three times as hard and from another seed. In rev-vdW-DF2 its top was over 0.1 eV lower (about 14% of a typical barrier) in 24, and that much higher in 11. Only 10 of the lower ones were converged saddles that lead to the products, and those were at most 0.5 eV lower.", "As a test of the program alone, VASP made r²SCAN+rVV10 single points on the same structures for 1099 steps of smaller fragments without spin. Its barriers differed from our DFT code's by a mean 0.004 eV (0.6% of their mean size), and by at most 0.03."], "outcome": "The top is a saddle that was converged on DFT's forces, with a negative curvature along its mode. DFT relaxations from its two sides gave the structures before and after it. Those could stop at 0.05 eV/Å, so either may be a shelf and no true minimum.", "top_above_the_reactants_eV": {"rev-vdW-DF2": 0.83, "r²SCAN+rVV10": 0.94, "optB88-vdW": 0.83, "RPBE": 0.95, "range": "0.12 eV, 14% of their mean size (0.11 eV without RPBE)"}, "top_above_the_free_molecule_eV": {"rev-vdW-DF2": -1.11, "r²SCAN+rVV10": -1.21, "optB88-vdW": -1.08, "RPBE": -0.21, "range": "1.00 eV, 111% of their mean size (0.13 eV without RPBE)", "signs": "agree"}, "reaction_energy_eV": {"rev-vdW-DF2": -0.97, "r²SCAN+rVV10": -1.0, "optB88-vdW": -1.04, "RPBE": -0.88, "range": "0.16 eV, 16% of their mean size (0.07 eV without RPBE)", "signs": "agree"}, "rates": {"about": "By transition-state theory, at kT/h over the highest in free energy of the top and the two sides, with no tunnelling, diffusion or count of equivalent paths. Where two fragments meet, a constant is per site, and is to be multiplied by both coverages. The adsorbate's atoms vibrate harmonically on a rigid slab, with imaginary modes and those under 50 cm⁻¹ raised to that, which understates the entropy of what is loosely bound.", "°C": [200, 300, 400], "forward": {"rev-vdW-DF2_zero_point_change_to_the_top_eV": -0.1, "rev-vdW-DF2_prefactor_over_the_top_at_300_°C_per_s": "1.6e+13", "log10_rate_constant_per_s": {"rev-vdW-DF2": [5.3, 6.7, 7.8], "r²SCAN+rVV10": [4.2, 5.8, 7.0], "optB88-vdW": [5.3, 6.7, 7.8], "RPBE": [4.0, 5.7, 6.9], "range": [1.3, 1.0, 0.9], "range_without_RPBE": [1.1, 0.9, 0.8]}}, "backward": {"rev-vdW-DF2_zero_point_change_to_the_top_eV": 0.02, "rev-vdW-DF2_prefactor_over_the_top_at_300_°C_per_s": "7.4e+12", "log10_rate_constant_per_s": {"rev-vdW-DF2": [-6.6, -3.2, -0.8], "r²SCAN+rVV10": [-7.9, -4.3, -1.7], "optB88-vdW": [-7.3, -3.8, -1.3], "RPBE": [-6.9, -3.4, -1.0], "range": [1.3, 1.1, 0.9], "range_without_RPBE": [1.3, 1.1, 0.9]}}, "from_the_gas": {"about": "Of an ideal gas that is trapped at every collision, and then either leaves or takes this step, on 15 sites a nm².", "collisions_per_site_and_s_at_10_Pa": [15000.0, 14000.0, 13000.0], "log10_chance_per_collision": {"rev-vdW-DF2": [0.0, 0.0, 0.0], "r²SCAN+rVV10": [0.0, 0.0, 0.0], "optB88-vdW": [0.0, 0.0, 0.0], "RPBE": [-2.3, -2.6, -2.8], "range": [2.3, 2.6, 2.8], "range_without_RPBE": [0.0, 0.0, 0.0]}}}, "in_rev-vdW-DF2": {"apart": {"CH2NH*": "C to 1 Si; N to 1 Si and 1 Zr", "CH2*": "C to 1 Si and 1 Zr", "NH*": "N to 1 Si and 2 Zr"}, "along_the_path": {"before": {"eV_against_the_top_on_the_structures_mesh": -0.09, "parting_C1–N4_Å": 1.51, "bonded": "C to 1 Si and 1 Zr; N to 1 Si and 2 Zr"}, "top": {"eV_against_the_top_on_the_structures_mesh": 0.0, "parting_C1–N4_Å": 1.75, "bonded": "C to 1 Si and 1 Zr; N to 1 Si and 2 Zr"}, "after": {"eV_against_the_top_on_the_structures_mesh": -1.71, "parting_C1–N4_Å": 2.9, "bonded": "C to 1 Si and 1 Zr; N to 1 Si and 2 Zr"}}, "at_the_top": {"bonds_to_the_slab_Å": {"C1–Si(s)": [2.03], "C1–Zr(s)": [2.47], "N4–Si(s)": [1.92], "N4–Zr(s)": [2.42, 2.43]}, "own_bonds_Å": {"C1–H2": 1.1, "C1–H3": 1.1, "C1–N4": 1.75, "N4–H5": 1.02}, "bader_charge_e": -1.42, "bader_charges_e": {"C1": -0.55, "H2": 0.07, "H3": 0.06, "N4": -1.39, "H5": 0.39}, "work_function_eV": {"clean": 4.95, "with_it": 4.22}, "d_band_centre_of_the_bonded_atoms_when_clean_eV": 1.31, "largest_move_of_a_slab_atom_Å": 0.2, "wavenumbers_cm-1": "394i 184 255 306 379 443 561 585 1023 1099 1137 1310 2961 3039 3389", "structure_Å": "C1 0.00 0.00 0.86; H2 0.11 -0.91 1.46; H3 0.08 0.89 1.51; N4 -1.70 -0.19 0.51; H5 -1.94 -0.56 1.44; Zr(s) -0.68 1.21 -1.18; Si(s) 1.49 -0.34 -0.48; Zr(s) -2.64 -1.80 -1.06; Si(s) -3.24 0.88 0.09"}}, "notes": ["No barrier was sought between the gas and its adsorbed state."], "run_times": ["a search for a fragment's poses with the learned potential PET-MAD (59 atoms): 266 s on 16 vCPUs (Intel Xeon).", "a search for a step's saddles with the learned potential PET-MAD (59 atoms): 661 s on 16 vCPUs (Intel Xeon).", "rev-vdW-DF2 search for a saddle and its ends in our DFT code, with the learned potential PET-MAD choosing the steps (59 atoms): 262 s on 16 vCPUs (AMD EPYC).", "rev-vdW-DF2 relaxation of a slab in our DFT code (54 atoms): 18 s on 16 vCPUs (AMD EPYC).", "rev-vdW-DF2 single point on a slab in our DFT code, with a search for lower electronic states, 3 runs (54 to 59 atoms): 11 to 289 s each on 16 vCPUs (AMD EPYC, Intel Xeon).", "r²SCAN+rVV10 single point on a slab in our DFT code, with a search for lower electronic states, 2 runs (54 to 59 atoms): 77 to 105 s each on 16 vCPUs (AMD EPYC, Intel Xeon).", "optB88-vdW single point on a slab in our DFT code, with a search for lower electronic states, 2 runs (54 to 59 atoms): 43 to 50 s each on 16 vCPUs (AMD EPYC, Intel Xeon).", "RPBE single point on a slab in our DFT code, with a search for lower electronic states, 2 runs (54 to 59 atoms): 16 to 17 s each on 16 vCPUs (AMD EPYC).", "searches for saddles and their ends with a learned potential, and not DFT (59 atoms): 15 s on one shared H100.", "rev-vdW-DF2 force constants of an adsorbate by finite differences in our DFT code (59 atoms): 283 s on 16 vCPUs (Intel Xeon)."]}